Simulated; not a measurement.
{"material": "amorphous Zn₆₀In₄₀ oxide", "family": "amorphous oxide semiconductors", "design": {"base": "In", "second": "Zn", "second_percent": 60, "third": null, "third_percent": 0, "fourth": null, "fourth_percent": 0}, "nominal_atomic_percent": {"In": 18.18, "O": 54.55, "Zn": 27.27}, "method": "One cell of this glass, which learned potentials quenched from the melt and DFT then relaxed. One cell's values scatter about the glass's. Springs kept the hot anions from pairing. So fast a quench leaves more disorder than a real glass has, and the composition may really crystallise or unmix. VASP then calculated the cells in r²SCAN+rVV10 at one k-point, without spin. A cell counts as relaxed if no force is over 0.15 eV/Å. A learned potential proposes how the ions follow a strain or a field, and directions in which it slides are pinned. That can leave one cell's modulus a fifth too high. The moduli are Voigt's averages, an upper bound. Neighbours are counted within 1.32 times the cation's usual distance to its three nearest anions, and their means are over the cations. The mean bond length averages each kind of bond's median. The formation energy is from the elements' crystals and molecules, whose runs had their own cutoff and k-meshes, with no correction. The electrons' responses are plain r²SCAN's. The spectrum is of independent electrons on a finer mesh, with the empty bands raised by HSE06's shift. Tauc's line is fitted where α is 30,000 to 200,000 per cm, and no gap is given where it ends well below the cells' lowest transitions. The index is at 633 nm, from ε∞ in a finite field, with that spectrum's dispersion.", "check_against_measurements": {"summary": "Against measurements on dense films and bulk glasses of oxides and oxynitrides, this method's mean error, and its root-mean-square error in a change, were: density 1% low and 5% (45 cases); Young's modulus 18% low and 21% (29 cases); index 1% high and 3% (34 cases); dielectric constant κ 3% low and 37% (76 cases); Tauc gap 13% low and 23% (31 cases, and 1 with no value). Over amorphous materials of all sorts, they were 1% high and 2% for 50 bond lengths, and 1% high and 13% for 53 coordination numbers. No formation energy or thermal conductivity was compared.", "properties": {"density": {"bar": "met", "least_change_taken_as_resolved": "12%"}, "Young's modulus": {"bar": "missed, with an error in a change of 21% (23% among films), against a bar of 11% and 64% for predicting no change", "least_change_taken_as_resolved": "26%"}, "refractive index": {"bar": "missed, with an error in a change of 4.1% among films, against a bar of 3.5% and 19% for predicting no change", "least_change_taken_as_resolved": "7%"}, "dielectric constant κ": {"bar": "missed, with an error in a change of 37% (45% among films), against a bar of 15% and 90% for predicting no change", "least_change_taken_as_resolved": "57%"}, "mean bond length": {"bar": "missed, with an error in a change of 2.7% among films, against a bar of 2% and 22% for predicting no change", "least_change_taken_as_resolved": "4%"}, "mean coordination number": {"bar": "missed, with an error in a change of 13% (15% among films), against a bar of 10% and 69% for predicting no change", "least_change_taken_as_resolved": "17%"}}}, "atoms_in_the_cell": {"In": 18, "O": 54, "Zn": 27}, "density_g_per_cm3": 6.28, "youngs_modulus_gpa": 93.772, "mean_coordination": 4.733, "mean_bond_length_angstrom": 2.059, "formation_energy_ev_per_atom": -1.652, "bulk_modulus_gpa": 113.927, "shear_modulus_gpa": 34.404, "failures": [], "structure_from_the_learned_potential": {"cubic_cell_side_angstrom": 10.833, "positions_angstrom": {"In": [[7.34, 1.21, 0.308], [5.87, 0.282, 7.02], [7.465, 2.524, 5.472], [2.193, 0.505, 8.274], [1.432, 0.543, 2.462], [0.686, 2.449, 5.396], [6.969, 7.8, 2.382], [5.197, 8.015, 5.179], [0.166, 8.44, 8.254], [6.116, 4.35, 0.568], [8.015, 6.982, 10.396], [9.446, 1.713, 7.869], [6.998, 5.13, 4.332], [3.952, 2.936, 3.463], [7.914, 6.982, 7.205], [9.331, 2.73, 2.35], [3.235, 8.452, 7.315], [2.583, 5.74, 6.193]], "O": [[8.421, 6.512, 3.43], [0.727, 4.591, 5.688], [10.742, 10.246, 1.475], [9.425, 10.495, 7.189], [7.743, 4.933, 6.296], [1.734, 6.994, 7.891], [3.254, 4.266, 7.536], [4.623, 6.846, 7.004], [0.696, 10.354, 9.463], [5.662, 3.904, 9.393], [5.811, 9.205, 3.406], [9.738, 9.389, 4.434], [9.3, 3.812, 8.464], [0.859, 2.029, 7.571], [4.419, 9.832, 6.038], [0.894, 7.833, 10.431], [7.94, 0.701, 2.265], [1.461, 9.692, 6.952], [3.427, 7.598, 2.118], [0.008, 4.265, 2.454], [7.163, 2.067, 7.529], [4.545, 0.868, 3.198], [9.433, 5.703, 0.302], [7.847, 3.405, 3.612], [6.438, 9.833, 8.494], [10.675, 1.421, 3.59], [6.412, 6.378, 0.863], [2.93, 7.575, 5.176], [5.646, 6.52, 3.764], [8.768, 0.671, 9.762], [4.709, 4.235, 2.011], [7.042, 0.46, 5.225], [9.904, 6.888, 6.494], [1.937, 10.001, 3.962], [2.953, 4.837, 4.117], [7.816, 3.189, 0.683], [1.121, 4.473, 10.128], [7.207, 8.285, 5.823], [4.165, 1.386, 7.518], [5.56, 8.944, 0.667], [2.455, 2.333, 1.936], [5.452, 3.356, 5.061], [0.4, 6.985, 3.272], [9.522, 2.668, 5.955], [9.002, 8.107, 8.865], [2.709, 1.965, 5.055], [5.358, 1.056, 10.621], [2.774, 1.973, 9.781], [3.778, 6.203, 10.021], [2.859, 10.409, 1.146], [8.557, 8.378, 1.105], [3.423, 9.649, 9.072], [10.468, 2.364, 0.547], [6.995, 6.061, 8.795]], "Zn": [[1.88, 6.236, 9.801], [4.011, 5.893, 2.842], [9.814, 4.732, 6.636], [9.439, 10.501, 2.896], [1.062, 5.145, 3.787], [9.786, 7.371, 4.618], [3.595, 1.346, 0.651], [2.062, 8.019, 3.471], [2.087, 9.36, 10.561], [10.44, 8.388, 0.869], [9.812, 5.945, 2.131], [4.575, 7.311, 0.406], [8.322, 9.873, 5.723], [0.532, 9.825, 5.328], [3.498, 0.129, 4.752], [8.313, 9.912, 8.728], [6.364, 0.282, 3.396], [4.868, 5.643, 8.542], [4.03, 2.955, 6.338], [4.639, 2.33, 9.164], [1.25, 3.512, 0.993], [7.322, 4.021, 8.253], [1.869, 3.421, 8.697], [9.921, 4.076, 10.266], [4.306, 9.494, 2.114], [10.522, 0.578, 10.683], [5.181, 9.94, 9.923]]}}, "structure_relaxed_by_dft": {"cubic_cell_side_angstrom": 10.748, "positions_angstrom": {"In": [[7.397, 1.391, 0.262], [5.832, 0.276, 6.942], [7.468, 2.499, 5.466], [2.173, 0.498, 8.223], [1.318, 0.515, 2.333], [0.791, 2.55, 5.436], [6.855, 7.674, 2.489], [5.116, 7.999, 5.138], [0.152, 8.352, 8.106], [6.17, 4.353, 0.534], [7.845, 7.248, 10.369], [9.442, 1.799, 7.826], [6.749, 4.983, 4.328], [3.924, 2.939, 3.45], [7.782, 7.006, 7.16], [9.376, 2.367, 2.628], [3.126, 8.448, 7.18], [2.572, 5.711, 6.096]], "O": [[8.261, 6.35, 3.53], [0.724, 4.679, 5.565], [0.068, 9.735, 1.457], [9.359, 10.548, 7.006], [7.598, 4.956, 6.289], [1.727, 6.913, 7.779], [3.229, 4.273, 7.495], [4.576, 6.826, 6.94], [0.674, 10.185, 9.287], [5.674, 3.878, 9.312], [5.707, 9.171, 3.357], [9.604, 9.273, 4.269], [9.223, 3.905, 8.396], [0.88, 2.077, 7.559], [4.364, 9.811, 5.971], [0.894, 7.67, 10.286], [7.962, 0.672, 2.185], [1.389, 9.697, 6.77], [3.334, 7.534, 2.001], [10.655, 4.086, 2.437], [7.149, 2.034, 7.503], [4.54, 0.918, 3.079], [9.389, 6.025, 0.408], [7.815, 3.339, 3.567], [6.4, 9.761, 8.43], [0.013, 1.24, 3.938], [6.391, 6.353, 0.896], [2.893, 7.535, 5.082], [5.518, 6.486, 3.766], [8.792, 0.738, 9.663], [4.934, 4.212, 2.133], [6.955, 0.5, 5.131], [9.799, 6.909, 6.453], [1.955, 9.948, 3.85], [2.909, 4.814, 4.005], [8.039, 3.353, 0.584], [0.959, 4.396, 10.097], [7.107, 8.305, 5.768], [4.156, 1.365, 7.528], [5.541, 8.84, 0.576], [2.461, 2.364, 1.977], [5.442, 3.35, 5.07], [0.352, 6.948, 3.054], [9.492, 2.796, 5.924], [8.905, 8.142, 8.784], [2.787, 2.0, 5.083], [5.401, 1.119, 10.603], [2.753, 1.975, 9.767], [3.758, 5.942, 10.036], [2.858, 10.347, 1.068], [8.446, 8.4, 1.327], [3.377, 9.554, 8.983], [10.664, 1.729, 1.054], [6.91, 6.139, 8.815]], "Zn": [[1.888, 6.139, 9.698], [3.958, 5.862, 2.721], [9.72, 4.807, 6.544], [9.157, 9.849, 2.459], [1.036, 5.142, 3.599], [9.733, 7.318, 4.535], [3.646, 1.375, 0.758], [2.003, 8.029, 3.404], [2.013, 9.216, 10.51], [10.551, 7.709, 1.15], [9.309, 5.449, 2.227], [4.526, 7.249, 0.324], [8.271, 9.847, 5.553], [0.405, 10.138, 5.134], [3.467, 0.153, 4.635], [8.275, 9.956, 8.541], [6.337, 0.31, 3.286], [4.839, 5.639, 8.471], [4.046, 2.934, 6.369], [4.608, 2.333, 9.15], [1.15, 3.316, 0.929], [7.25, 4.051, 8.143], [1.886, 3.432, 8.691], [9.697, 4.45, 10.14], [4.252, 9.41, 2.036], [10.385, 0.186, 10.667], [5.11, 9.942, 9.834]]}}, "run_times": ["melt and quench on the learned potential PET-MAD-S 1.6, 6 runs (99 atoms): 2,056 to 3,878 s each on 16 vCPUs (AMD EPYC, Intel Xeon).", "r²SCAN+rVV10 relaxation in VASP, 6 runs (99 atoms): 710 to 2,704 s each on 16 vCPUs (AMD EPYC, Intel Xeon).", "r²SCAN response to a field in VASP, 4 runs (99 atoms): 1,694 to 2,965 s each on 16 vCPUs (AMD EPYC, Intel Xeon).", "r²SCAN+rVV10 force constants in VASP, 4 runs (99 atoms): 1,509 to 2,227 s each on 16 vCPUs (AMD EPYC, Intel Xeon).", "r²SCAN+rVV10 elastic constants in VASP, 6 runs (99 atoms): 1,899 to 3,127 s each on 16 vCPUs (AMD EPYC, Intel Xeon).", "HSE06 levels in VASP, 4 runs (99 atoms): 244 to 322 s each on 16 vCPUs (AMD EPYC, Intel Xeon).", "r²SCAN optical spectrum in VASP, 4 runs (99 atoms): 1,388 to 2,127 s each on 16 vCPUs (AMD EPYC, Intel Xeon).", "r²SCAN response to a field in VASP (again, by damped steps, as the Born charges had missed their sum rule) (99 atoms): 6,464 s on 16 vCPUs (AMD EPYC)."]}